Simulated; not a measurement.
{"formula": "AgMg2GaS4", "space_group": "I-42m", "property": "point defect", "of": {"defect": "Al on Mg's site"}, "method": {"name": "DD-RSH-CAM supercell at one k-point, with the atoms held where r²SCAN left them after a search in PBEsol, and corrected for its size", "program": "VASP 6.6.1, with our DFT code for the band gap and the permittivities, and pydefect 0.10.1 for the correction", "known_error": "Seventeen donors' levels were 0.19 eV from measured ones on average, but the six deeper than 0.1 eV were 0.4 off and the worst 1.7."}, "notes": ["Charges from +1 to −1 were calculated, in a supercell of 48 atoms whose images lie 10.5 Å apart. There, at one mean-value k-point, away from Γ, VASP relaxed ten defect structures with PBEsol, and then, with r²SCAN, the best at each charge that the defect held. A relaxation stops, often at its first step in the second functional, once it is predicted to gain under 4 meV more in the first or 8 meV in the second, and that gain is counted. One that runs out of steps may have up to 50 meV left. The size correction (after Kumagai and Oba) uses a static permittivity of 7.3.", "VASP then ran DD-RSH-CAM on four of the defect's structures and on the perfect cell, with the atoms held. Those are the states that were stable in r²SCAN or might become so, and the hybrid hasn't tested any other charge. The valence-band top is the perfect cell's highest level, moved by r²SCAN's step from its k-point to the true top, and the gap of 4.1 eV is DD-RSH-CAM's by our DFT code. DD-RSH-CAM's share of exact exchange falls from 100% at short range to 21% at long range, which is the inverse of the crystal's electronic permittivity, and is half way between at 0.4 Å.", "Only the nearest neighbours are listed, so longer bonds may be left out.", "A shallow level's depth isn't the hybrid's own, since the model takes its mass and permittivity from the study in r²SCAN.", "The remaining notes are on the crystal's structure and ground state.", "r²SCAN puts Cu's and Ag's filled d levels too high, so such a compound's gap is typically 0.6 to 1.1 eV too narrow, and can close."], "structure": {"cell": {"a": 5.737, "c": 10.749}, "sites": [["Ag", "2a", 0, 0, 0], ["Mg", "4d", 0, 0.5, 0.25], ["Ga", "2b", 0, 0, 0.5], ["S", "8i", 0.2285, 0.2285, 0.3763]], "relaxed_in": "r²SCAN", "starting_structure": "a calculated one from the Alexandria database"}, "values": {"host_band_gap_eV": 4.11, "stable_charges": [1, 0], "further_charges_may_be_stable": true, "transition_levels": [{"charges": "+1/0", "above_valence_band_eV": 4.05, "below_conduction_band_eV": 0.06, "kind": "shallow donor"}]}, "ground_state": {"method": "r²SCAN", "program": "our DFT code", "energy_above_hull_meV_per_atom": 12, "magnetic_order": "none"}, "notes_on_the_results": {"notes": ["As the Fermi level rises through the gap, the defect's charge goes from +1 to 0. (+1/0) is shallow: no deeper state of its electron was found, and a hydrogen-like model with a calculated band mass of 0.25 free-electron masses binds it by roughly 0.064 eV. No negative state was found to be stable in the gap (but no starting structure put a second electron into the first one's distortion).", "Counting from the valence-band top, the study from r²SCAN's energies, in HSE06's gap of 3.3 eV, has (+1/0) at 2.98 eV. That puts (+1/0) 0.29 eV below HSE06's conduction-band bottom. That study's energy at a charge of 0 isn't plain r²SCAN's, whose self-interaction tends to spread a carrier. The trapped electron's energy is taken from its orbital, as calculated in the same structure without that carrier. Not all of that study's levels are settled.", "At a charge of +1, it has 4 S at 2.29 Å, where Mg had 4 S at 2.45 Å."]}, "run_times": {"this_property": ["Our DFT code, r²SCAN DFPT permittivity and Born charges with their ground state (8 atoms, 5×5×5 k-mesh, further k-points of its own for the field's response): 34 s on 4 vCPUs (Intel Xeon 6975P-C).", "Our DFT code, RPA@r²SCAN dielectric matrix at one q-point with its ground state (8 atoms, 4 k-points, 738 empty bands, 150 eV screening cutoff): 12 s on 16 vCPUs (Intel Xeon).", "Our DFT code, DD-RSH-CAM single point (8 atoms, 75 k-points): 21 s on 16 vCPUs (AMD EPYC).", "Our DFT code, DD-RSH-CAM's screened stand-in single point with band energies (8 atoms, 75 k-points, bands at 1 k-point): 39 s on 16 vCPUs (AMD EPYC).", "Our DFT code, r²SCAN single point (8 atoms, 75 k-points): 8 s on 4 vCPUs (Intel Xeon Platinum 8488C).", "Our DFT code, HSE06 single point with band energies (8 atoms, 75 k-points, bands at 1 k-point): 30 s on 16 vCPUs (AMD EPYC).", "Our DFT code, r²SCAN single point with band energies (8 atoms, 5×5×5 k-mesh, bands at 4 k-points): 5 s on 4 vCPUs (Intel Xeon 6975P-C).", "Our DFT code, r²SCAN DFPT Γ-point phonons, permittivity and Born charges with their ground state (8 atoms, 5×5×5 k-mesh, further k-points of its own for the field's response): 43 s on 4 vCPUs (AMD EPYC 9R45).", "pydefect, finite-size charge corrections, 15 runs: 2 to 4 s each on 4 vCPUs, summing to 40 s.", "Its runs, timed or not, include those on the perfect crystal, and the semilocal search for the defect's structures."]}}